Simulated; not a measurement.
{"formula": "Cs2SiSeS2", "space_group": "C2/m", "property": "orbital make-up of the electronic states", "method": {"name": "r²SCAN+rVV10, with Löwdin's projections of the states", "program": "our DFT code", "known_error": "In our tests on 61 crystals, our DFT code and VASP agreed within 0.05 eV on a centre and 1 point on a share nine times in ten, but another choice of orbitals often changes a share by 10 to 60% of itself, and typically moves a centre by 0.1 eV, or by 0.3 for an early metal's d and 0.7 for a metal's p."}, "notes": ["Our DFT code projects the states on free atoms' orbitals, made orthogonal by Löwdin's method, and our own script averages over energy, so counts and shares are approximate.", "A shell's centre is the mean energy of the middle 80% of its filled states, over all its element's atoms, and its marks are the means around their 10% and 90% points. Its count includes its share of the bonds, so a formally empty shell has one too.", "Energies are from the valence-band top, and states are counted down to −17 eV. A shell may have gaps between its marks, so its centre is a mean and needn't be a level. Weight in a distant band can pull a mark far out, and the centre too.", "The shares of the highest filled and the lowest empty state are means over any states that are degenerate with them. Those within 0.3 eV can differ, since a flatter band nearby can outweigh that state.", "The empty d shell of Cs isn't projected on, so the other atoms' shares take in part of that weight.", "These states are calculated without spin–orbit coupling, which would split Cs 5p and Se 4p.", "The remaining notes are on the crystal's structure and ground state.", "The gap in r²SCAN+rVV10 is typically 20 to 30% too narrow, by our tests."], "caution": "Some of these results are doubtful; see the notes after them.", "values": {"filled_shells": {"Cs 5p": {"electrons_per_atom": 6.0, "centre_eV": -7.73, "lower_mark_eV": -8.0, "upper_mark_eV": -7.5}, "Si 3p": {"electrons_per_atom": 2.2, "centre_eV": null, "lower_mark_eV": null, "upper_mark_eV": -2.5}, "Se 4p": {"electrons_per_atom": 4.9, "centre_eV": -1.09, "lower_mark_eV": -4.1, "upper_mark_eV": -0.2}, "S 3p": {"electrons_per_atom": 4.9, "centre_eV": -2.05, "lower_mark_eV": -5.4, "upper_mark_eV": -0.4}}, "shares_within_0.3_eV_of_the_valence_band_top_percent": {"Se 4p": 58, "S 3p": 38, "the rest": 4}, "shares_within_0.3_eV_of_the_conduction_band_bottom_percent": {"S 3p": 25, "Si 3p": 13, "Se 4p": 6, "the rest": 56}, "shares_of_the_highest_filled_state_percent": {"Se 4p": 66, "S 3p": 32, "the rest": 3}, "shares_of_the_lowest_empty_state_percent": {"S 3p": 21, "Si 3p": 15, "Se 4p": 3, "the rest": 61}}, "structure": {"cell": {"a": 13.884, "b": 7.228, "c": 10.026, "beta": 125.58}, "sites": [["Cs", "4i", 0.0837, 0, 0.3511], ["Cs", "4i", 0.3029, 0, 0.1936], ["Si", "4i", 0.3907, 0, 0.8263], ["Se", "4i", 0.2117, 0, 0.7751], ["S", "4g", 0, 0.2765, 0], ["S", "4i", 0.393, 0, 0.6217]], "relaxed_in": "r²SCAN+rVV10", "starting_structure": "a calculated one from the Open Quantum Materials Database"}, "ground_state": {"method": "r²SCAN+rVV10", "program": "our DFT code", "energy_above_hull_meV_per_atom": 3, "magnetic_order": "none"}, "notes_on_the_results": {"notes": ["Part of Si 3p lies far down, among the s bands, which pull its lower mark down to −12.6 eV, and can pull its centre too, which comes out at −6.20 eV, so neither is given as a value.", "The highest energy at which Cs 5p holds most of the states is −7.50 eV, and the next band begins 0.75 eV above that.", "The rest of the states lies in shells that aren't named, such as most elements' outer s, or in no orbital, as between the atoms. At the conduction-band bottom it is so large that the named shells are a poor description. Most metals' empty p shells aren't projected on, so their neighbours' counts and shares take in part of that weight."]}, "run_times": {"this_property": ["Our DFT code, r²SCAN+rVV10 single point with density of states (12 atoms, 4×4×4 k-mesh, 9×9×9 k-mesh for the density of states): 76 s on 16 vCPUs (Intel Xeon)."]}}